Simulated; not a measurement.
{"formula": "KMgGaF6", "space_group": "Imma", "property": "band gap", "method": {"name": "HSE06, without phonons or spin–orbit coupling, but for the values that name the coupling", "program": "dft"}, "notes": ["HSE06's band edges were sought on its k-mesh, at points where the ground state's bands lie at or near their edges, and where its own levels pointed to a narrower gap. So a place that symmetry doesn't fix is usually taken from those bands, and is only rough.", "Coordinates of k are in the reciprocal axes of the conventional cell."], "structure": {"cell": {"a": 7.093, "b": 7.223, "c": 10.174}, "sites": [["K", "4e", 0, 0.25, 0.591], ["Mg", "4c", 0.25, 0.25, 0.25], ["Ga", "4a", 0, 0, 0], ["F", "4e", 0, 0.25, 0.3251], ["F", "4e", 0, 0.25, 0.9357], ["F", "16j", 0.1906, 0.051, 0.1214]], "relaxed_in": "r²SCAN", "starting_structure": "a calculated one from the Alexandria database"}, "values": {"band_gap_eV": 7.91, "gap_type": "indirect", "valence_top_at": "near k = (0.58, 0, 0)", "conduction_bottom_at": "Γ", "least_direct_gap_eV": 8.05, "least_direct_gap_at": "Γ", "band_gap_with_spin_orbit_eV": 7.91}, "ground_state": {"method": "r²SCAN", "program": "dft", "energy_above_hull_meV_per_atom": 19, "band_gap_eV": 6.54, "magnetic_order": "none"}, "notes_on_the_results": {"notes": ["Spin–orbit coupling doesn't change the gap in r²SCAN on this structure, and so is taken not to change HSE06's."], "on_the_method": {"known_error": "In our tests on 19 halides to which it gave over 6 eV, HSE06 was 2 eV narrower than the measured gap on average."}}, "run_times": {"this_property": ["HSE06 single point with band energies (18 atoms, 3×3×3 k-mesh, bands at 6 k-points): 33 s on 16 vCPUs (Intel Xeon).", "r²SCAN+SOC single point with band energies (18 atoms, 48 k-points, with a search for the band edges over many further k-points): 23 s on 16 vCPUs (Intel Xeon).", "Together these used 15 vCPU-minutes.", "Of these, the runs added for a study of the band edges with spin–orbit coupling (methods run: r²SCAN+SOC) used 6.1 vCPU-minutes.", "A calculation may also rest on runs that weren't added for it."]}}